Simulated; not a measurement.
{"formula": "ZrTi2AgN", "space_group": "P4/mmm", "property": "magnetic ordering temperature, exchange couplings and magnons", "method": {"name": "r²SCAN linear response, with a classical Monte Carlo", "program": "The DFT code and UppASD 6.0.2"}, "notes": ["The spins are turned slightly, with all the electrons free to relax, and the energy is mapped on E = −Σ J e·e over pairs of unit vectors, so a positive J favours parallel spins.", "The Curie–Weiss temperature is much rougher than an ordering temperature, and can have the wrong sign where couplings compete.", "A coupling's neighbours are the number of such pairs that an atom of its first site has, on average.", "The remaining notes are on the crystal's structure and ground state.", "r²SCAN can give a metal moments that are too large, or that the real one lacks, and can choose the wrong order."], "caution": "Some of these results are doubtful; see the notes after them.", "structure": {"cell": {"a": 4.144, "c": 4.483}, "sites": [["Zr", "1a", 0, 0, 0], ["Ti", "2e", 0, 0.5, 0.5], ["Ag", "1c", 0.5, 0.5, 0], ["N", "1b", 0, 0, 0.5]], "relaxed_in": "r²SCAN", "starting_structure": "a calculated one from the Alexandria database"}, "values": {"neel_temperature_K": 121, "mean_field_temperature_K": 143, "curie_weiss_temperature_K": 46, "model_keeps_the_order": true, "magnon_bandwidth_meV": 183, "fastest_magnon_speed_km_per_s": 36, "mean_spins_with_what_they_induce_μB": {"Ti": 0.58}, "chief_couplings": [{"pair": "Ti–Ti", "distance_Å": 2.93, "neighbours": 4, "spins": "parallel", "J_meV": 2.85}, {"pair": "Ti–Ti", "distance_Å": 4.14, "neighbours": 2, "spins": "parallel", "J_meV": -2.89}, {"pair": "Ti–Ti", "distance_Å": 4.14, "neighbours": 2, "spins": "parallel", "J_meV": -0.77}, {"pair": "Ti–Ti", "distance_Å": 4.48, "neighbours": 2, "spins": "opposed", "J_meV": -3.23}, {"pair": "Ti–Ti", "distance_Å": 5.86, "neighbours": 4, "spins": "parallel", "J_meV": 3.25}, {"pair": "Ti–Ti", "distance_Å": 6.1, "neighbours": 4, "spins": "opposed", "J_meV": -1.4}, {"pair": "Ti–Ti", "distance_Å": 6.1, "neighbours": 4, "spins": "opposed", "J_meV": 0.2}, {"pair": "Ti–Ti", "distance_Å": 6.55, "neighbours": 8, "spins": "parallel", "J_meV": 1.17}]}, "ground_state": {"method": "r²SCAN", "program": "dft", "energy_above_hull_meV_per_atom": 75, "magnetic_order": "antiferromagnetic"}, "notes_on_the_results": {"notes": ["In this calculation it is a metal.", "All of one atom's couplings add up to: Ti +37.0 meV. In such a sum each counts as positive where it favours this order. The model fades them out between 12 and 24 Å, and each sum is of the faded ones, though the chief couplings are given whole. In the model, parallel spins lie 12 meV per spin above this order, with the structure held.", "In the model this order is stable against every small turn, so no spiral, canting or other order lies lower.", "Moments this small change their size as they turn, which the model leaves out, so the temperatures may be wrong by a factor of two or more. Couplings that oppose this order cancel 37% of those that favour it. The Monte Carlo's figure is sensitive to errors in that share.", "The magnons are from linear spin-wave theory without anisotropy. The higher magnons would be broadened by the electrons' spin flips. The model holds these small moments at a fixed size, so its magnons may be far off.", "The response is on a k-mesh of 576 points, with a smearing of 0.1 eV.", "A metal's distant couplings converge slowly. In our test on 142 metals of up to 16 atoms, by the force theorem, a k-mesh 1.5 times as fine, with the couplings faded out by 36 Å, changed the mean-field temperature by a median 1%. It changed those stiffnesses and magnon speeds that we would give as values by a median 3%, and one in ten by over 14%, and it reversed the order's stability against small turns in 9 of the metals."]}, "run_times": {"this_property": ["r²SCAN single point (10 atoms, 100 k-points, spin-polarised, light settings): 13 s on 4 vCPUs (Intel Xeon).", "r²SCAN single point with exchange couplings (10 atoms, 576 k-points, spin-polarised): 14 min on 8 vCPUs (Intel Xeon).", "UppASD, classical Heisenberg Monte Carlo temperature scan with the model's ground state and spin waves (4 spins and 2,988 couplings per cell, supercells of some thousands of spins): 5.3 min on 4 vCPUs (AMD EPYC).", "Together these used 2.2 vCPU-hours."]}}